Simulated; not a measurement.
{"formula": "HfZr3Al8", "space_group": "R3m", "property": "Bader charges", "method": {"name": "r²SCAN, with Bader's analysis of the density", "program": "our DFT code", "known_error": "In our tests on over 100 crystals, our DFT code's and VASP's mean charges of an element differed by 0.01 e in the median, and by about 0.3 e at most, in perchlorates, where our DFT code's match a calculation with all the electrons."}, "notes": ["A Bader charge is not an oxidation state: in a salt it's usually smaller, and in an alloy it also counts how the atoms share the space.", "Our own script averages the atoms' charges, and gives any maximum of the density on a bond between two like atoms of a non-metal or metalloid to those atoms.", "Electrons between the atoms, as in an electride, count as an atom's unless the density has a maximum there.", "The values leave out spin–orbit coupling."], "structure": {"cell": {"a": 5.294, "c": 25.908}, "sites": [["Hf", "3a", 0, 0, 0], ["Zr", "3a", 0, 0, 0.1249], ["Zr", "3a", 0, 0, 0.4998], ["Zr", "3a", 0, 0, 0.6255], ["Al", "3a", 0, 0, 0.3126], ["Al", "3a", 0, 0, 0.8125], ["Al", "9b", 0.1667, 0.8333, 0.3957], ["Al", "9b", 0.1665, 0.8335, 0.8961]], "relaxed_in": "r²SCAN", "starting_structure": "a calculated one from the Alexandria database"}, "values": {"mean_charges_e": {"Hf": 0.83, "Zr": 0.94, "Al": -0.46}, "mean_basin_volumes_Å3": {"Hf": 18.2, "Zr": 17.4, "Al": 17.4}}, "ground_state": {"method": "r²SCAN", "program": "our DFT code", "energy_above_hull_meV_per_atom": 4, "magnetic_order": "none"}, "run_times": {"this_property": ["Our DFT code, r²SCAN single point with Bader charges (12 atoms, 500 k-points): 19 s on 4 vCPUs (AMD EPYC)."]}}